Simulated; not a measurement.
{"formula": "YCd3", "space_group": "Fm-3m", "property": "Bader charges", "method": {"name": "r²SCAN, with Bader's analysis of the density", "program": "our DFT code", "known_error": "In our tests on over 100 crystals, our DFT code's and VASP's mean charges of an element differed by 0.01 e in the median, and by about 0.3 e at most, in perchlorates, where our DFT code's match a calculation with all the electrons."}, "notes": ["Sites are numbered by element in the order of the structure's list, and are given only where an element's atoms differ by 0.05 e or more.", "A Bader charge is not an oxidation state: in a salt it's usually smaller, and in an alloy it also counts how the atoms share the space.", "Our own script averages the atoms' charges, and gives any maximum of the density on a bond between two like atoms of a non-metal or metalloid to those atoms.", "Electrons between the atoms, as in an electride, count as an atom's unless the density has a maximum there.", "The remaining notes are on the crystal's structure and ground state.", "A real form can lie above another if it is made at high pressure or temperature. DFT can also misrank two forms, as r²SCAN puts rutile above anatase, and hcp Co above bcc."], "structure": {"cell": {"a": 7.13}, "sites": [["Y", "4a", 0, 0, 0], ["Cd", "4b", 0.5, 0.5, 0.5], ["Cd", "8c", 0.25, 0.25, 0.25]], "relaxed_in": "r²SCAN", "starting_structure": "a calculated one from the Materials Project"}, "values": {"mean_charges_e": {"Y": 1.5, "Cd": -0.5}, "charges_of_unlike_sites_e": {"Cd1": -0.24, "Cd2": -0.63}, "mean_basin_volumes_Å3": {"Y": 17.1, "Cd": 24.5}}, "ground_state": {"method": "r²SCAN", "program": "our DFT code", "energy_above_hull_meV_per_atom": 22, "magnetic_order": "none"}, "notes_on_the_results": {"notes": ["The remaining notes are on the crystal's structure and ground state.", "The crystal lies 22 meV per atom above another structure of this formula, a measured one (COD 1524117) in space group Cmcm."]}, "run_times": {"this_property": ["Our DFT code, r²SCAN single point with Bader charges (4 atoms, 13×13×13 k-mesh): 8 s on 4 vCPUs (AMD EPYC)."]}}